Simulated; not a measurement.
{"formula": "Cu2O(SO4)", "space_group": "C2/m", "property": "magnetic ground state among collinear orders", "method": {"name": "r²SCAN", "program": "dft", "known_error": "On insulators without a U in our tests, it told rightly whether a magnet has a net moment or is an antiferromagnet in 124 of 135, missed measured ordered moments by 0.4 μB on average, and gave an order to 9 of 22 that really have none. Its competing phases and elements may have used one too. Put on one zero, their energies agreed within 0.13 meV per atom in nine of ten, but about one magnetic run in fifty ended in another state."}, "notes": ["The moments are spins alone, and a site's is that within a sphere whose radius is about 0.4 of its atom's shortest bond.", "A label such as Cu1 counts that element's sites, in the structure's order."], "caution": "Some of these results are doubtful; see the notes after them.", "values": {"magnetic_order": "antiferromagnetic", "kind_of_order_is_decided_in_this_method": true, "net_moment_μB_per_formula_unit": 0.0, "site_moments_μB": {"Cu1": [0.64, -0.64], "Cu2": [0.65, -0.65], "O1": [0.2, -0.2], "O4": [0.05, -0.05, 0.02, -0.02]}, "list_of_orders": [{"order": "the ground state's order (spins opposed in none of the Cu2–Cu2 pairs at 2.88 Å, half of the Cu1–Cu2 pairs at 2.97 Å, none of the Cu1–Cu1 pairs at 4.68 Å and all of the Cu2–Cu2 pairs at 4.93 Å)", "energy_meV_per_magnetic_atom": -8.4}, {"order": "spins opposed in none of the Cu2–Cu2 pairs at 2.88 Å, half of the Cu1–Cu2 pairs at 2.97 Å, none of the Cu1–Cu1 pairs at 4.68 Å and none of the Cu2–Cu2 pairs at 4.93 Å", "energy_meV_per_magnetic_atom": -8.4}, {"order": "spins opposed in none of the Cu2–Cu2 pairs at 2.88 Å, half of the Cu1–Cu2 pairs at 2.97 Å, all of the Cu1–Cu1 pairs at 4.68 Å and none of the Cu2–Cu2 pairs at 4.93 Å", "energy_meV_per_magnetic_atom": -7.0}, {"order": "spins opposed in all of the Cu2–Cu2 pairs at 2.88 Å, none of the Cu1–Cu2 pairs at 2.97 Å, all of the Cu1–Cu1 pairs at 4.68 Å and all of the Cu2–Cu2 pairs at 4.93 Å", "energy_meV_per_magnetic_atom": -3.6}, {"order": "parallel spins", "energy_meV_per_magnetic_atom": 0}]}, "measured": ["The measured magnetic order is ferrimagnetic, in a non-collinear pattern of about 120°, at 1.5 K, by neutron diffraction, on a powder (Favre et al., arXiv:2010.03838, 2020).", "A real order can be non-collinear, or repeat over a longer distance than any of the few arrangements that are calculated.", "Measured on CuS0.5O2.5 (alloy, C2/m): saturation moment per atom 0.0575 μB (along b, 1.5 K, neutron diffraction)."], "structure": {"cell": {"a": 9.352, "b": 6.302, "c": 7.67, "beta": 122.55}, "sites": [["Cu", "4e", 0.25, 0.25, 0], ["Cu", "4i", 0.0723, 0, 0.2183], ["S", "4i", 0.4014, 0, 0.6842], ["O", "4i", 0.1505, 0, 0.0214], ["O", "4i", 0.2975, 0, 0.4571], ["O", "4i", 0.3012, 0, 0.7782], ["O", "8j", 0.0137, 0.3076, 0.7494]], "relaxed_in": "r²SCAN", "starting_structure": "a measured one from the Crystallography Open Database"}, "ground_state": {"method": "r²SCAN", "program": "dft", "energy_above_hull_meV_per_atom": 17}, "notes_on_the_results": {"notes": ["By their coarse meshes of k-points, the list's energies can be several meV off.", "In a separate calculation of its elastic constants at 0 K, a strain lowered the structure's energy, so it came out mechanically unstable. These values are for it undistorted.", "Spins are parallel out to 2.86 Å, and opposed in half of the Cu1–Cu2 pairs at 2.99 Å and in all of the Cu1–Cu1 pairs at 3.15 Å. The spins form (010) layers 1.6 Å apart, two up and two down.", "This is the lowest state found from 15 collinear starts. The list's distances and energies, per Cu, are from rougher runs with fewer k-points, on the structure relaxed from parallel spins. With the two compared states relaxed and with the full k-points, this state lies 11.7 meV per Cu below parallel spins. The list leaves out further states, from −5.6 up.", "In its magnetic order, a distortion shifts atoms by up to 0.02 Å, which is averaged out in the structure that is given. Before that averaging, Cu1 has 6 O (4 at 1.88 to 2.05 and 2 at 2.53 to 2.56 Å).", "Without a U, the gap in r²SCAN of a compound with moments on an open d shell can be several times too narrow."]}}